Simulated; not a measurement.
{"formula": "KInS2", "space_group": "R-3m", "property": "effective masses", "method": {"name": "r²SCAN without spin–orbit coupling or phonons, as the bare bands' conductivity masses, averaged over each edge's carriers at 300 K", "program": "The DFT code and BoltzTraP2 26.3.1", "known_error": "In our tests against HSE06 with spin–orbit coupling, r²SCAN's mean masses were 8% off for the electrons of 12 semiconductors and 13% off for the holes of nine, which were mostly too light."}, "notes": ["A carrier's mass is the harmonic mean over directions.", "The distance to the next band is the least at one k-point, among the states within 0.1 eV of the edge.", "Coordinates of k are in the reciprocal axes of the conventional cell.", "The remaining notes are on the crystal's structure and ground state.", "The gap in r²SCAN is typically 20 to 30% too narrow, by our tests."], "caution": "The crystal's structure or ground state is in some doubt; see the notes after the results.", "structure": {"cell": {"a": 3.9, "c": 21.848}, "sites": [["K", "3a", 0, 0, 0], ["In", "3b", 0, 0, 0.5], ["S", "6c", 0, 0, 0.232]], "relaxed_in": "r²SCAN", "starting_structure": "a calculated one from the Materials Cloud three-dimensional crystals database, as copied in the data set Massive Atomic Diversity"}, "values": {"electron_mass_mₑ": 0.29, "electron_masses_by_direction_mₑ": {"in the ab plane": 0.26, "along c": 0.37}, "electron_density_of_states_mass_mₑ": 0.3, "effective_density_of_conduction_states_at_300_K_per_cm3": 4.2e+18, "conduction_bottom_at": "Γ", "distance_to_the_next_conduction_band_eV": 2.01, "hole_mass_mₑ": 0.91, "hole_masses_by_direction_mₑ": {"in the ab plane": 0.64, "along c": 6.3}, "hole_density_of_states_mass_mₑ": 5.6, "effective_density_of_valence_states_at_300_K_per_cm3": 3.4e+20, "valence_top_at": "near k = (0, 0.16, 0.67)", "distance_to_the_next_valence_band_eV": 0.0}, "ground_state": {"method": "r²SCAN", "program": "dft", "energy_above_hull_meV_per_atom": 34, "magnetic_order": "none"}, "notes_on_the_results": {"notes": ["The remaining notes are on the crystal's structure and ground state.", "The crystal lies 34 meV per atom above another structure of this formula, a measured one (COD 8104474) in space group C2/c."]}, "run_times": {"this_property": ["r²SCAN single point with band energies, 7 runs (4 atoms, 108 k-points): from 5 s (bands at 1 k-point) to 9 s (bands at 275 k-points) on 4 vCPUs (AMD EPYC), summing to 51 s.", "BoltzTraP2, band interpolation and Boltzmann transport (4 atoms, 6 bands, 777 irreducible k-points): 36 s on 4 vCPUs (Intel Xeon).", "Together these used 5.8 vCPU-minutes."]}}